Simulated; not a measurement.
{"formula": "Pd8In2Ga", "space_group": "Immm", "property": "Bader charges", "method": {"name": "r²SCAN, with Bader's analysis of the density", "program": "our DFT code", "known_error": "In our tests on over 100 crystals, our DFT code's and VASP's mean charges of an element differed by 0.01 e in the median, and by about 0.3 e at most, in perchlorates, where our DFT code's match a calculation with all the electrons."}, "notes": ["Sites are numbered by element in the order of the structure's list, and are given only where an element's atoms differ by 0.05 e or more.", "A Bader charge is not an oxidation state: in a salt it's usually smaller, and in an alloy it also counts how the atoms share the space.", "Our own script averages the atoms' charges, and gives any maximum of the density on a bond between two like atoms of a non-metal or metalloid to those atoms.", "Electrons between the atoms, as in an electride, count as an atom's unless the density has a maximum there."], "values": {"mean_charges_e": {"Pd": -0.29, "In": 0.8, "Ga": 0.68}, "charges_of_unlike_sites_e": {"Pd1": -0.24, "Pd2": -0.24, "Pd3": -0.33}, "mean_basin_volumes_Å3": {"Pd": 17.1, "In": 14.8, "Ga": 11.5}}, "structure": {"cell": {"a": 4.515, "b": 5.925, "c": 13.305}, "sites": [["Pd", "4g", 0, 0.2548, 0], ["Pd", "4i", 0, 0, 0.1752], ["Pd", "8l", 0, 0.2402, 0.3579], ["In", "4j", 0.5, 0, 0.3171], ["Ga", "2b", 0, 0.5, 0.5]], "relaxed_in": "r²SCAN", "starting_structure": "a calculated one from the Alexandria database"}, "ground_state": {"method": "r²SCAN", "program": "our DFT code", "energy_above_hull_meV_per_atom": 72, "magnetic_order": "none"}, "run_times": {"this_property": ["Our DFT code, r²SCAN single point with Bader charges (11 atoms, 480 k-points): 45 s on 4 vCPUs (Intel Xeon)."]}}